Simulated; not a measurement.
{"formula": "La5YN5", "space_group": "C2/m", "property": "electric field gradients and quadrupole couplings", "method": {"name": "r²SCAN", "program": "dft", "known_error": "In our tests on 74 crystals, 83 quadrupole couplings of various elements lay typically 10% from the measured ones, and within 25% four times in five, though small ones can be far off."}, "notes": ["The gradients are for atoms at rest. Vzz is the tensor's principal value of largest size. A coupling is the size of eQVzz/h, for the isotope's tabulated quadrupole moment Q (Stone, IAEA, INDC(NDS)-0833, 2021). A site's number counts its element's sites in the structure's order.", "At La1, La2, La3 and Y, a coarser mesh of k-points may change the gradient by up to a quarter, or by 0.04 × 10²¹ V/m² where it is small."], "values": {"sites": {"La1": {"Vzz_1e21_V_per_m2": 43.9, "asymmetry": 0.27, "isotope": "139La", "quadrupole_coupling_size_MHz": 218, "highest_NQR_line_MHz": 46.5}, "La2": {"Vzz_1e21_V_per_m2": 19.2, "asymmetry": 0.2, "isotope": "139La", "quadrupole_coupling_size_MHz": 95.7, "highest_NQR_line_MHz": 20.4}, "La3": {"Vzz_1e21_V_per_m2": 19.1, "asymmetry": 0.09, "isotope": "139La", "quadrupole_coupling_size_MHz": 95.3, "highest_NQR_line_MHz": 20.4}, "Y": {"Vzz_1e21_V_per_m2": -5.69, "asymmetry": 0.68}, "N1": {"Vzz_1e21_V_per_m2": 2.41, "asymmetry": 0.22, "Vzz_axis": "along b (towards a neighbouring Y)", "isotope": "14N", "quadrupole_coupling_size_MHz": 1.19, "highest_NQR_line_MHz": 0.959}, "N2": {"Vzz_1e21_V_per_m2": 0.81, "asymmetry": 0.45, "Vzz_axis": "along its bonds to La and Y", "isotope": "14N", "quadrupole_coupling_size_MHz": 0.399, "highest_NQR_line_MHz": 0.344}, "N3": {"Vzz_1e21_V_per_m2": 0.7, "asymmetry": 0.33, "Vzz_axis": "along its bonds to La and Y", "isotope": "14N", "quadrupole_coupling_size_MHz": 0.348, "highest_NQR_line_MHz": 0.289}}}, "structure": {"cell": {"a": 11.618, "b": 5.246, "c": 7.368, "beta": 108.61}, "sites": [["La", "2a", 0, 0, 0], ["La", "4i", 0.33, 0, 0.1769], ["La", "4i", 0.3296, 0, 0.6569], ["Y", "2c", 0, 0, 0.5], ["N", "2d", 0, 0.5, 0.5], ["N", "4i", 0.1574, 0, 0.8207], ["N", "4i", 0.1661, 0, 0.3401]], "relaxed_in": "r²SCAN", "starting_structure": "a calculated one from the Alexandria database"}, "ground_state": {"method": "r²SCAN", "program": "dft", "energy_above_hull_meV_per_atom": 62, "magnetic_order": "none"}, "notes_on_the_results": {"notes": ["By Löwdin's projections, N1's p orbital along the axis of Vzz holds 1.36 electrons, and the two across it 1.40 each on average; N2's p orbital along the axis of Vzz holds 1.39 electrons, and the two across it 1.39 each on average; N3's p orbital along the axis of Vzz holds 1.37 electrons, and the two across it 1.38 each on average. These counts move charge from anions to cations, so they compare only between sites with like neighbours, and to about 0.03 electron. In our tests an imbalance of under 0.2 electron followed the gradient poorly."]}, "run_times": {"this_property": ["r²SCAN single point with electric field gradients, 2 runs (11 atoms): 11 s (480 k-points) and 19 s (972 k-points) on 16 vCPUs (AMD EPYC).", "r²SCAN single point (11 atoms, 480 k-points): 24 s on 16 vCPUs (AMD EPYC).", "Together these used 14 vCPU-minutes."]}}